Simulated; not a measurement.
{"step": "MoF5* → MoF4* + F*", "covered_by": "CH3*, 8 in the cell, or 7.1 a nm²", "face": "Mo(110)", "about": "Part of a network of reactions for the thermal atomic layer deposition of Mo on itself. The slab was cut from the crystal at rev-vdW-DF2's lattice (a = 3.149 Å), and is 6.7 Å thick, with its lowest 50% of atoms held. In rev-vdW-DF2's tests of this slab with Cl, CO and an adatom, a finer k-mesh than the energies' moved an energy of adsorption by up to 0.03 eV (1.5%), a wider cell (where the site was the same) by 0.02 eV (0.8%), and more held layers by 0.02 eV (0.9%), where the percentages are of those energies' mean size. ", "method": "Plane-wave PAW DFT in our DFT code. rev-vdW-DF2 made the structures and vibrations, from starts that learned potentials proposed, and r²SCAN+rVV10, optB88-vdW and RPBE are single points on those structures. optB88-vdW is close kin to rev-vdW-DF2, so their agreement shows little. RPBE has no dispersion, so it binds large fragments too weakly, to the slab and to each other. A star marks what is adsorbed. Energies are electronic, with no zero-point energy unless they say so. PET-MAD ran with D3 dispersion. The slab is Mo64, with its lowest 32 atoms held, in a cell of 1.12 nm² by 25 Å, with a dipole correction. Its k-mesh is 2×2 shifted for structures and 3×3 for energies, which are extrapolated from a Gaussian smearing of 0.2 eV. Each energy had a search for lower electronic states. rev-vdW-DF2's also tested for a magnet, and the other methods have spin only where it found one. In a bond or a structure the slab's atoms are marked (s) and the layer's (l), and z is from the slab's highest atom under the layer alone. Atoms count as bonded within 1.22 times the sum of their covalent radii plus 0.1 Å, and hollows of different stacking aren't told apart. Wavenumbers are with the slab held still, so by the reduced mass the stretch of a bond to one of its atoms is too low, by up to about half where that atom is much the lighter. The layer is held still too, so the stretch of a heavy atom's bond to one of its light atoms can be several times too low. The layer's copies are spectators, and whatever the equation names is added to them. Every structure has that same count, which stay whole on the slab but are arranged anew, and its energy is taken against the layer alone, as its own search arranged it, which needn't be the lowest way. What is added can squeeze the spectators into the rest of a small cell, which can cost more than on a wide face at this coverage. Only a metal atom that is added, bare or in a complex, may bond to spectators, and not if one of its ligands is their like. Any other bond to one counts as another species, and so as another step. Whether such a layer would form, or last at a process's temperature, isn't tested here. Each reactant and product is at its lowest found, in a cell of its own with the whole layer. But MoF5* was sought by landing the free molecule, so a lower form may lie behind a barrier. A path may pass through such a form, and the values still count from the given one.", "the_layer_alone_in_rev-vdW-DF2": {"copies_by_their_bonds": {"C to 2 Mo; H to 1 Mo": 3, "C to 3 Mo": 3, "C to 2 Mo": 2}}, "search": "The learned potential PET-MAD began 18 scans and 40 guesses with the bonds half made, tried tops in 80 further arrangements of the spectators, and refined the lowest. DFT tried 3 of its lowest paths, and a lower one may exist. Moves between sites, of the spectators too, are taken to be faster than the step.", "known_errors": ["Against 15 barriers of small molecules on Ru, Rh, Ir and NiAl, derived from measurements (three are those of functionals that match molecular beams, one of them RPBE), the mean absolute error was 0.41 eV (46% of the mean size) in rev-vdW-DF2, 0.50 (55%) in r²SCAN+rVV10, 0.35 (39%) in optB88-vdW and 0.16 (18%) in RPBE. On average rev-vdW-DF2 put the 7 from the gas 0.56 eV (77%) too low, the 5 splittings on the surface 0.29 eV (31%) too low and the 3 recombinations 0.28 eV (22%) too high. In rev-vdW-DF2, 29 differences between them of over 0.2 eV (0.87 on average) were 58% off, and 86% had the right sign. So rev-vdW-DF2 missed our pass mark (0.2 eV and 25%, with differences under 50% off and 85% right in sign). RPBE met it. Trends between faces are barely tested. No measured case had a halogen, a precursor or a large ligand, or was on Mo or a silicide.", "In all 26 whole reactions that were checked against tabulated enthalpies (of metal halides, carbonyls and RuO₄), all four methods put the way from the gaseous precursor to the film too far uphill, by a mean 1.6 to 1.9 eV a molecule (47% to 57% of the mean size). Their spread doesn't show this error, and how it's shared among the steps is unknown.", "That check is of clean faces. Among spectators only two values were checked, water's binding among O on Ru and CO's barrier to burning among O on Rh (with 0.44 of a layer, against the measured 0.5), and the mean absolute error was 0.18 eV (20% of the mean size) in rev-vdW-DF2, 0.33 (37%) in r²SCAN+rVV10, 0.18 (21%) in optB88-vdW and 0.27 (30%) in RPBE. These are too few for a pass.", "A lower arrangement may exist. A fragment that is no step's reactant has seldom had such a start.", "Of 161 random states and tops on covered faces, a search twice as long from another seed found one lower by over 0.1 eV for 29 (18%), by 1.12 eV at most, and only a higher one for 25. It found one for 1 of the 2 that had none.", "In 14 random cases with no spin in the narrower cells, VASP's r²SCAN+rVV10 gave the saddles' heights over their two ends within 0.008 eV of this program's on average (1.0% of their mean size), and 0.04 eV at worst."], "outcome": "The top is a saddle that was converged on DFT's forces, with a negative curvature along its mode. DFT relaxations from its two sides gave the structures before and after it. Those could stop at 0.05 eV/Å, so either may be a shelf and no true minimum.", "top_above_the_reactants_eV": {"covered": {"rev-vdW-DF2": 0.54, "r²SCAN+rVV10": 0.57, "optB88-vdW": 0.51, "RPBE": 0.63, "range": "0.12 eV, 21% of their mean size (0.06 eV without RPBE)"}, "clean": {"rev-vdW-DF2": 0.09, "r²SCAN+rVV10": 0.08, "optB88-vdW": 0.09, "RPBE": 0.13}}, "top_above_the_free_molecule_eV": {"covered": {"rev-vdW-DF2": -2.06, "r²SCAN+rVV10": -2.63, "optB88-vdW": -2.23, "RPBE": 0.22, "range": "2.85 eV, 160% of their mean size (0.57 eV without RPBE)", "signs": "differ, but only by RPBE's"}, "clean": {"rev-vdW-DF2": -3.91, "r²SCAN+rVV10": -4.44, "optB88-vdW": -3.99, "RPBE": -2.49}}, "rise_of_the_top_from_the_clean_face_eV": {"rev-vdW-DF2": 1.84, "r²SCAN+rVV10": 1.81, "optB88-vdW": 1.77, "RPBE": 2.71, "range": "0.94 eV, 46% of their mean size (0.07 eV without RPBE)", "signs": "agree"}, "entrance": "PET-MAD pressed the molecule through the layer onto the slab and lifted it off in several ways, and DFT relaxed only the highest point of the lowest one or two, with the height of its centre held and springs that keep its bonds from stretching far, which can raise it. A point whose layer then moved by over 0.8 Å is passed over, so the easiest way in may be lower. It lay 4.3 Å from the slab, and at -0.66 eV against the free molecule in rev-vdW-DF2. So no clear barrier over the gas was seen, but the potential may hide one further in.", "rates": {"about": "By transition-state theory, at kT/h over the highest in free energy of the top and the two sides, with no tunnelling, diffusion or count of equivalent paths. Where two fragments meet, a constant is per site, and is to be multiplied by both coverages. The adsorbate's atoms vibrate harmonically on a rigid slab, with imaginary modes and those under 50 cm⁻¹ raised to that, which understates the entropy of what is loosely bound. They leave out the layer's own vibrations and the entropy of its arrangements. The products apart have no energy here, so no rise to them is counted.", "°C": [200, 300, 400], "forward": {"rev-vdW-DF2_zero_point_change_to_the_top_eV": -0.02, "rev-vdW-DF2_prefactor_over_the_top_at_300_°C_per_s": "7.1e+12", "log10_rate_constant_per_s": {"rev-vdW-DF2": [7.3, 8.3, 9.0], "r²SCAN+rVV10": [6.9, 8.0, 8.7], "optB88-vdW": [7.6, 8.5, 9.2], "RPBE": [6.3, 7.5, 8.3], "range": [1.3, 1.0, 0.9], "range_without_RPBE": [0.7, 0.5, 0.5]}}, "from_the_gas": {"about": "Of an ideal gas that is trapped at every collision, and then either leaves or takes this step, on 15 sites a nm². It assumes a free way to where the path begins, which may be a ready hole in the layer, so the real chance may be orders of magnitude lower.", "collisions_per_site_and_s_at_10_Pa": [5800.0, 5300.0, 4900.0], "log10_chance_per_collision_if_the_way_in_is_free": {"rev-vdW-DF2": [0.0, 0.0, 0.0], "r²SCAN+rVV10": [0.0, 0.0, 0.0], "optB88-vdW": [0.0, 0.0, 0.0], "RPBE": [-9.5, -8.9, -8.5], "range": [9.5, 8.9, 8.5], "range_without_RPBE": [0.0, 0.0, 0.0]}}}, "in_rev-vdW-DF2": {"apart": {"MoF5*": "Mo to 4 Mo; F to 1 Mo (×4)"}, "along_the_path": {"before": {"eV_against_the_top_on_the_structures_mesh": -0.02, "parting_Mo1–F3_Å": 2.25, "bonded": "Mo to 4 Mo; F to 1 Mo (×3); F to 2 Mo"}, "top": {"eV_against_the_top_on_the_structures_mesh": 0.0, "parting_Mo1–F3_Å": 2.47, "bonded": "Mo to 4 Mo; F to 1 Mo (×3); F to 2 Mo"}, "after": {"eV_against_the_top_on_the_structures_mesh": -0.2, "parting_Mo1–F3_Å": 3.14, "bonded": "Mo to 4 Mo; F to 1 Mo (×3); F to 3 Mo"}}, "at_the_top": {"bonds_to_the_slab_Å": {"Mo1–Mo(s)": [2.48, 2.88, 2.96, 3.05], "F2–Mo(s)": [2.27], "F3–Mo(s)": [2.17, 2.2], "F5–Mo(s)": [2.15], "F6–Mo(s)": [2.16]}, "own_bonds_Å": {"Mo1–F2": 2.01, "Mo1–F3": 2.47, "Mo1–F4": 1.91, "Mo1–F5": 1.99, "Mo1–F6": 2.08}, "bader_charge_e": -1.83, "bader_charges_e": {"Mo1": 1.56, "F2": -0.69, "F3": -0.71, "F4": -0.62, "F5": -0.67, "F6": -0.7}, "work_function_eV": {"the_layer_alone": 3.7, "with_it": 4.62}, "moment_of_the_cell_μB": 0.19, "wavenumbers_cm-1": "80i 60 107 124 166 181 206 239 246 259 278 300 313 373 417 452 487 578", "to_the_nearest_spectators_Å": ["F2–H(l) 2.07", "F6–H(l) 2.20", "F6–H(l) 2.27"], "structure_Å": "Mo1 0.00 0.00 1.96; F2 1.66 -1.13 2.09; F3 -0.62 -2.35 1.53; F4 -1.03 -0.67 3.43; F5 1.22 1.57 2.05; F6 -1.42 1.51 2.08; Mo(s) 1.96 -0.97 -0.15; Mo(s) 1.13 1.66 -0.10; Mo(s) -0.76 -1.01 -0.18; Mo(s) -1.49 1.54 -0.08; Mo(s) 0.22 -3.59 -0.08; H(l) 3.51 -0.25 2.42; H(l) -2.87 3.16 1.89; H(l) -0.40 3.46 2.61"}}, "doubts": ["Some of these results are doubtful; see the notes after them."], "notes_on_the_results": {"doubts": ["In rev-vdW-DF2 4 of 5 starts of MoF5* on the clean face didn't stay as they were. The lowest of those became MoF4* + F*, 0.76 eV below the given state, which may be short-lived.", "On PET-MAD 55 of 64 starts of MoF5* on the clean face broke up, so it may split as it lands. Its state is only the lowest that stayed whole."]}, "run_times": ["a search for a fragment's layers with the learned potential PET-MAD (128 atoms): 2,259 s on 16 vCPUs (AMD EPYC).", "anneals by molecular dynamics, and relaxations with a learned potential, and not DFT (96 atoms): 105 s on one shared H100.", "relaxations with a learned potential, and not DFT (96 atoms): 1 s on one shared H100.", "rev-vdW-DF2 relaxation of a slab in our DFT code, 4 runs (96 atoms): 73 to 165 s each on 16 vCPUs (AMD EPYC).", "rev-vdW-DF2 single point on a slab in our DFT code, with a search for lower electronic states, 2 runs (96 atoms): 22 to 238 s each on 16 vCPUs (AMD EPYC).", "a search for a fragment's poses with the learned potential PET-MAD (70 atoms): 391 s on 16 vCPUs (AMD EPYC).", "a search for a step's saddles with the learned potential PET-MAD, 2 runs (70 to 102 atoms): 456 to 1,787 s each on 16 vCPUs (AMD EPYC, Intel Xeon).", "a search for a fragment's poses among spectators with the learned potential PET-MAD (102 atoms): 1,138 s on 16 vCPUs (Intel Xeon).", "rev-vdW-DF2 search for a saddle and its ends in our DFT code, with the learned potential PET-MAD choosing the steps (102 atoms): 2,652 s on 16 vCPUs (Intel Xeon).", "r²SCAN+rVV10 single point on a slab in our DFT code, with a search for lower electronic states (96 atoms): 133 s on 16 vCPUs (AMD EPYC).", "optB88-vdW single point on a slab in our DFT code, with a search for lower electronic states (96 atoms): 44 s on 16 vCPUs (AMD EPYC).", "RPBE single point on a slab in our DFT code, with a search for lower electronic states (96 atoms): 36 s on 16 vCPUs (AMD EPYC).", "rev-vdW-DF2 single point on a slab in our DFT code, with a search for lower electronic states (102 atoms): 318 s on 32 vCPUs (AMD EPYC).", "r²SCAN+rVV10 single point on a slab in our DFT code, with a search for lower electronic states (102 atoms): 228 s on 32 vCPUs (AMD EPYC).", "optB88-vdW single point on a slab in our DFT code, with a search for lower electronic states (102 atoms): 327 s on 32 vCPUs (Intel Xeon).", "RPBE single point on a slab in our DFT code, with a search for lower electronic states (102 atoms): 226 s on 32 vCPUs (AMD EPYC).", "rev-vdW-DF2 force constants of an adsorbate by finite differences in our DFT code (102 atoms): 1,408 s on 16 vCPUs (Intel Xeon)."]}